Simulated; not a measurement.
{"formula": "SrVOF5", "space_group": "Pbcm", "property": "relaxed structure and formation energy", "method": {"name": "r²SCAN", "program": "dft", "known_error": "On oxides and halides in our tests, it missed measured formation enthalpies by 0.07 eV per atom and volumes by 1% on average. Its competing phases and elements may have used any of our builds. Put on one zero, their energies agreed within 0.13 meV per atom in nine of ten, but about one magnetic run in fifty ended in another state."}, "notes": ["A learned potential took the relaxation's first steps, and DFT finished it. No distortion of lower symmetry was looked for, except any that an order of spins or orbitals brings, so the crystal may be unstable against one.", "The hull is built from a list of measured and predicted phases of these elements, in the same method. Most of those were relaxed by a learned potential and then loosely by DFT, which in a few left the potential's cell as it was.", "In our tests the cohesive energies of 22 transition metals missed by 0.4 eV per atom on average, and a compound carries its elements' errors in proportion.", "A label such as F1 counts that element's sites, in the structure's order.", "The formation energy is relative to fcc Sr (ferromagnetic in r²SCAN, unlike the real metal; the moments lower that metal by about 8 meV per Sr atom), bcc V, O₂ molecules and F₂ molecules.", "Our list of phases has no other structure of this formula, so none was compared.", "In our tests on thirteen oxides of pentavalent V, the gap in r²SCAN was from 13% narrower than the measured one to 30% wider, and more often wider."], "caution": "Some of these results are doubtful; see the notes after them.", "values": {"formation_energy_eV_per_atom": -3.434, "energy_above_hull_meV_per_atom": 0, "cohesive_energy_eV_per_atom": 5.15, "band_gap_eV": 3.37, "gap_is_direct": true, "least_direct_gap_eV": 3.37, "density_g_per_cm3": 3.85, "volume_Å3_per_atom": 13.46, "magnetic_order": "none", "dimensions_of_bonding": 3, "is_polar": false, "nearest_neighbours_Å": {"V–O": 1.57, "V–F": 1.84, "Sr–F": 2.42}, "neighbours": {"Sr": "10 F at 2.42 to 3.04 Å", "V": "1 O at 1.57 Å and 5 F (4 at 1.84 and 1 at 2.12 Å) [VOF₅ octahedron, uneven bonds, angles 80 to 100°]", "O": "1 V at 1.57 Å", "F1": "1 V at 2.12 Å and 2 Sr at 2.42 Å", "F2": "1 V at 1.84 Å and 2 Sr at 2.50 and 3.04 Å", "F3": "1 V at 1.84 Å and 2 Sr at 2.64 and 2.78 Å"}, "shortest_distances_of_other_pairs_Å": {"Sr–V": 3.59}, "lowest_mixture_of_other_formulas": [{"formula": "SrV2O2F8", "space_group": "C2/m", "share_of_atoms": 0.812, "formation_energy_eV_per_atom": -3.247, "structure_is_by_analogy": true}, {"formula": "SrF2", "space_group": "Fm-3m", "share_of_atoms": 0.188, "formation_energy_eV_per_atom": -4.24, "structure_is_from": "the Materials Project"}], "energy_above_that_mixture_meV_per_atom": 0}, "structure": {"cell": {"a": 4.754, "b": 9.703, "c": 9.34}, "sites": [["Sr", "4c", 0.0039, 0.25, 0], ["V", "4d", 0.3953, 0.5487, 0.25], ["O", "4d", 0.3532, 0.9441, 0.25], ["F", "4d", 0.0515, 0.6883, 0.25], ["F", "8e", 0.1778, 0.0315, 0.6105], ["F", "8e", 0.5132, 0.6694, 0.1108]], "relaxed_in": "r²SCAN", "before_relaxation": {"source": "a guess, made by putting other elements into another crystal's structure, and relaxing or resizing it with learned potentials", "space_group": "Pbcm", "cell": {"a": 4.819, "b": 9.761, "c": 9.279}, "sites": [["Sr", "4c", 0.0221, 0.25, 0], ["V", "4d", 0.3851, 0.5515, 0.25], ["O", "4d", 0.3574, 0.9493, 0.25], ["F", "4d", 0.0419, 0.6885, 0.25], ["F", "8e", 0.1703, 0.0317, 0.6108], ["F", "8e", 0.4984, 0.6719, 0.1086]]}}, "notes_on_the_results": {"notes": ["In a separate calculation of its elastic constants at 0 K, a strain lowered the structure's energy, so it came out mechanically unstable. These values are for it undistorted.", "Through its 10 F, Sr shares faces with 2 V, edges with 4 Sr, and corners with 2 Sr and 4 V. Through its 1 O and 5 F, V shares faces with 2 Sr, and corners with 4 Sr.", "The relaxed crystal is itself among the listed phases, one built by analogy with a form of PbVOF₅.", "No moments survive from a start with parallel spins.", "The band gap is direct, at Γ. The conduction bands are as low at the zone-boundary point k = (0, 0.5, 0), to within 0.01 eV. Here k is in the reciprocal axes of the conventional cell."]}, "run_times": {"relaxation_and_ground_state": ["The learned potential PET-OMat, first guess at the structure, which DFT may not use (32 atoms): 11 s on 4 vCPUs (Intel Xeon).", "r²SCAN single point (32 atoms, 24 k-points, spin-polarised): 31 s on 4 vCPUs (AMD EPYC).", "r²SCAN single point (32 atoms, 90 k-points): 11 s on 16 vCPUs (AMD EPYC).", "r²SCAN relaxation (32 atoms, 24 k-points, 7 steps): 14 s on 16 vCPUs (AMD EPYC).", "r²SCAN single point with band energies, 2 runs (32 atoms, 24 k-points): 11 s (bands at 26 k-points) and 19 s (bands at 63 k-points) on 16 vCPUs (AMD EPYC).", "Together these used 17 vCPU-minutes."]}}